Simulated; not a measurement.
{"formula": "Sr2RhIr", "space_group": "Amm2", "property": "plasma frequency and Fermi velocity", "method": {"name": "r²SCAN", "program": "The DFT code and BoltzTraP2 26.3.1", "known_error": "In our tests on 28 metals, its plasma frequencies missed the measured ones by 13% in the median and were mostly too high, most of all in the magnets Fe and FeSn, at 1.7 and 2.6 times the measured."}, "notes": ["BoltzTraP2 interpolated the bands from 754 irreducible k-points. The sums over the Fermi surface are at 300 K, without spin–orbit coupling. The plasma frequency is Drude's, unscreened. All electrons are taken to have one mean free path λ, which isn't calculated. Correlations that make electrons heavier are left out."], "values": {"plasma_frequency_eV": 3.24, "rms_fermi_velocity_1e5_m_per_s": 4.83, "resistivity_times_mean_free_path_1e-16_ohm_m2": 23.1, "lowest_plasma_frequency_eV": 2.62, "highest_plasma_frequency_eV": 3.99, "resistivity_times_mean_free_path_along_best_axis_1e-16_ohm_m2": 15.2, "resistivity_times_mean_free_path_along_worst_axis_1e-16_ohm_m2": 37.7}, "structure": {"cell": {"a": 4.521, "b": 4.759, "c": 10.303}, "sites": [["Sr", "2a", 0, 0, 0], ["Sr", "2b", 0.5, 0, 0.2919], ["Rh", "2a", 0, 0, 0.6829], ["Ir", "2b", 0.5, 0, 0.6055]], "relaxed_in": "r²SCAN", "starting_structure": "a calculated one from the Alexandria database"}, "ground_state": {"method": "r²SCAN", "program": "dft", "energy_above_hull_meV_per_atom": 28, "magnetic_order": "none"}, "notes_on_the_results": {"notes": ["The plasma frequency is 3.99 eV along a, 2.95 along c and 2.62 along b, with a root mean square of 3.24. On their own k-mesh, these sums have 0.48 states per eV and atom at the Fermi level.", "The resistivity times λ is 15.2 × 10⁻¹⁶ Ω m² along a, 26.8 along c and 37.7 along b, with a harmonic mean of 23.1."]}, "run_times": {"this_property": ["r²SCAN single point with band energies, 4 runs (4 atoms, 420 k-points): from 17 s (bands at 117 k-points) to 35 s (bands at 320 k-points) on 4 vCPUs (AMD EPYC), summing to 98 s.", "r²SCAN single point with band energies (4 atoms, 420 k-points, bands at 754 k-points): 12 s on 16 vCPUs (AMD EPYC).", "BoltzTraP2, band interpolation and Boltzmann transport, 3 runs (4 atoms, 3 bands): from 5 s (117 irreducible k-points) to 7 s (754 irreducible k-points) on 4 vCPUs (AMD EPYC), summing to 17 s.", "Together these used 11 vCPU-minutes."]}}